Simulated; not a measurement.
{"formula": "Sc2In4O9", "space_group": "P-3c1", "property": "point defect", "of": {"defect": "O vacancy", "site": ["O", "12g", 0.0359, 0.3604, 0.9161]}, "method": {"name": "HSE06 supercell at one k-point, with the atoms held where r²SCAN left them after a search in PBEsol, and corrected for its size", "program": "VASP 6.6.1, with our DFT code for the band gap and the permittivities, and pydefect 0.10.1 for the correction", "known_error": "Seven anion vacancies' levels were 0.5 eV from measured ones on average."}, "notes": ["The remaining notes are on the crystal's structure and ground state.", "The gap in r²SCAN is typically 20 to 30% too narrow, by our tests."], "caution": "Some of these results are doubtful; see the notes after them.", "structure": {"cell": {"a": 5.441, "c": 14.524}, "sites": [["Sc", "4c", 0, 0, 0.1448], ["In", "4d", "1/3", "2/3", 0.0233], ["In", "4d", "1/3", "2/3", 0.3096], ["O", "6f", 0.2903, 0, 0.25], ["O", "12g", 0.0359, 0.3604, 0.9161]], "relaxed_in": "r²SCAN", "starting_structure": "a calculated one from the Alexandria database"}, "values": {"host_band_gap_eV": 4.01, "stable_charges": [2, 1, 0], "further_charges_may_be_stable": true, "transition_levels": [{"charges": "+2/+1", "above_valence_band_eV": 2.75, "below_conduction_band_eV": 1.26}, {"charges": "+1/0", "above_valence_band_eV": 2.81, "below_conduction_band_eV": 1.2}]}, "ground_state": {"method": "r²SCAN", "program": "our DFT code", "energy_above_hull_meV_per_atom": 41, "magnetic_order": "none"}, "notes_on_the_results": {"notes": ["Charges from +2 to 0 were calculated, in a supercell of 120 atoms whose images lie 10.9 Å apart. There, at one mean-value k-point, away from Γ, VASP relaxed seven defect structures with PBEsol, and then, with r²SCAN, the best at each charge that the defect held. A relaxation stops, often at its first step in the second functional, once it is predicted to gain under 4 meV more in the first or 8 meV in the second, and that gain is counted. One that runs out of steps may have up to 50 meV left. The size correction (after Kumagai and Oba) uses a static permittivity of 13.3 to 15.8 by axis. Of two sites it is on the one that is lowest at a charge of +2, by 0.10 eV in PBEsol. Its other charges were started only there, and on another site its levels may differ.", "VASP then ran HSE06 on three of the defect's structures and on the perfect cell, with the atoms held. Those are the states that were stable in r²SCAN or might become so, and the hybrid hasn't tested any other charge. The valence-band top is the perfect cell's highest level, moved by r²SCAN's step from its k-point to the true top, and the gap of 4.0 eV is HSE06's by our DFT code.", "As the Fermi level rises through the gap, the defect's charge goes from +2 to +1, then 0. (+2/+1) lies 2.75 eV above the valence-band top and 1.26 eV below the conduction-band bottom. (+1/0) lies 2.81 eV above the valence-band top and 1.20 eV below the conduction-band bottom. No negative state was found to be stable in the gap.", "Counting from the valence-band top, the study from r²SCAN's energies, in the same gap, has (+2/+1) at 2.64 eV; (+1/0) at 2.77 eV.", "At a charge of +2, its nearest Sc (at first 2.07 Å away) moves about 0.3 Å outwards, and its 3 nearest In (at first 2.13 to 2.26 Å away) move about 0.2 Å outwards. At a charge of +1, with one unpaired electron, its nearest Sc (at first 2.07 Å away) moves about 0.2 Å outwards, and its 3 nearest In (at first 2.13 to 2.26 Å away) move about 0.05 Å outwards. At a charge of 0, its nearest Sc (at first 2.07 Å away) moves about 0.15 Å outwards, and its 3 nearest In (at first 2.13 to 2.26 Å away) move by up to 0.4 Å inwards.", "No run was made at a negative charge, since the search stops where PBEsol shows no level of the defect's own for more electrons, so such a state isn't ruled out.", "The charge +1 is stable by only 0.03 eV, which is within this method's error, so it may not be stable at all. HSE06 often makes so wide a gap too narrow, by a few tenths of an eV or, in the widest, by over 2 eV, so levels may lie further from one edge or both than is given, and one just inside the true gap may be missed."]}, "run_times": {"this_property": ["Our DFT code, r²SCAN single point (30 atoms, 36 k-points): 14 s on 4 vCPUs (Intel Xeon).", "Our DFT code, HSE06 single point with band energies (30 atoms, 36 k-points, bands at 2 k-points): 3.5 min on 16 vCPUs (Intel Xeon).", "Our DFT code, r²SCAN single point with band energies (30 atoms, 54 k-points, bands at 4 k-points): 11 s on 4 vCPUs (Intel Xeon 6975P-C).", "Our DFT code, r²SCAN DFPT Γ-point phonons, permittivity and Born charges with their ground state (30 atoms, 36 k-points, further k-points of its own for the field's response): 2.0 min on 16 vCPUs (Intel Xeon).", "pydefect, finite-size charge corrections, 9 runs: 2 to 5 s each on 4 vCPUs (AMD EPYC), summing to 29 s.", "Its runs, timed or not, include those on the perfect crystal, and the semilocal search for the defect's structures."]}}